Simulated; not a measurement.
{"formula": "La6Co2Rh", "space_group": "P-31m", "property": "Bader charges", "method": {"name": "r²SCAN+rVV10, with Bader's analysis of the density", "program": "our DFT code", "known_error": "In our tests on over 100 crystals, our DFT code's and VASP's mean charges of an element differed by 0.01 e in the median, and by about 0.3 e at most, in perchlorates, where our DFT code's match a calculation with all the electrons."}, "notes": ["A Bader charge is not an oxidation state: in a salt it's usually smaller, and in an alloy it also counts how the atoms share the space.", "Our own script averages the atoms' charges, and gives any maximum of the density on a bond between two like atoms of a non-metal or metalloid to those atoms.", "Electrons between the atoms, as in an electride, count as an atom's unless the density has a maximum there.", "The remaining notes are on the crystal's structure and ground state.", "r²SCAN puts the magnetic metals Cr, Fe and Co too low in energy beside many of their compounds, so one that has been made can seem unstable, most of all where that element is among its competing phases."], "values": {"mean_charges_e": {"La": 0.79, "Co": -1.5, "Rh": -1.71}, "mean_basin_volumes_Å3": {"La": 33.7, "Co": 24.4, "Rh": 30.5}}, "structure": {"cell": {"a": 7.055, "c": 6.531}, "sites": [["La", "6k", 0.3434, 0, 0.2271], ["Co", "2c", "1/3", "2/3", 0], ["Rh", "1a", 0, 0, 0]], "relaxed_in": "r²SCAN+rVV10", "starting_structure": "a calculated one from the Alexandria database"}, "ground_state": {"method": "r²SCAN+rVV10", "program": "our DFT code", "energy_above_hull_meV_per_atom": 117, "magnetic_order": "none"}, "run_times": {"this_property": ["Our DFT code, r²SCAN+rVV10 single point with Bader charges (9 atoms, 392 k-points): 16 s on 16 vCPUs (AMD EPYC)."]}}